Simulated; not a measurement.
{"formula": "EuMoF6", "space_group": "R-3", "property": "plasma frequency and Fermi velocity", "method": {"name": "r²SCAN+U (U = 2.7 eV on Mo)", "program": "The DFT code and BoltzTraP2 26.3.1", "known_error": "In our tests on 28 metals, its plasma frequencies missed the measured ones by 13% in the median and were mostly too high, most of all in the magnets Fe and FeSn, at 1.7 and 2.6 times the measured."}, "notes": ["BoltzTraP2 interpolated the bands from 2041 irreducible k-points. The sums over the Fermi surface are at 300 K, without spin–orbit coupling, averaged over magnetic domains. The plasma frequency is Drude's, unscreened. All electrons are taken to have one mean free path λ, which isn't calculated. Correlations that make electrons heavier are left out.", "These figures depend on the U, and this method can leave a real Mott insulator metallic.", "These are the figures of the magnetic order that is given, and can change much with that order.", "The remaining notes are on the crystal's structure and ground state.", "r²SCAN can make the volume of a compound of divalent Eu 5% too small. It also binds trivalent Eu too weakly, by about 0.6 eV for each Eu atom beyond its usual error, in our test against measurement.", "r²SCAN+U can choose the wrong magnetic order, or give one to a crystal that really has none."], "caution": "Some of these results are doubtful; see the notes after them.", "values": {"plasma_frequency_eV": 0.37, "rms_fermi_velocity_1e5_m_per_s": 0.53, "resistivity_times_mean_free_path_1e-16_ohm_m2": 210, "lowest_plasma_frequency_eV": 0.33, "highest_plasma_frequency_eV": 0.45, "resistivity_times_mean_free_path_along_best_axis_1e-16_ohm_m2": 154, "resistivity_times_mean_free_path_along_worst_axis_1e-16_ohm_m2": 256, "spin_polarisation_of_current_percent": 100}, "structure": {"cell": {"a": 5.541, "c": 15.305}, "sites": [["Eu", "3a", 0, 0, 0], ["Mo", "3b", 0, 0, 0.5], ["F", "18f", 0.0213, 0.3884, 0.2452]], "relaxed_in": "r²SCAN+U (U = 2.7 eV on Mo)", "starting_structure": "a guess, made by putting other elements into another crystal's structure, and relaxing or resizing it with learned potentials"}, "ground_state": {"method": "r²SCAN+U", "program": "dft", "energy_above_hull_meV_per_atom": 46, "magnetic_order": "ferromagnetic", "kind_of_order_is_decided_in_this_method": false}, "notes_on_the_results": {"notes": ["The plasma frequency is 0.33 eV in the ab plane and 0.45 along c, with a root mean square of 0.37.", "The resistivity times λ is 256 × 10⁻¹⁶ Ω m² in the ab plane and 154 along c, with a harmonic mean of 210.", "The mean plasma frequency is 0.37 eV for the majority spin and 0.00 eV for the minority spin, which add in squares. In these sums the two spins have 0.31 and 0.00 states per eV and atom. With one relaxation time, the current's spin polarisation is 100%, in favour of the majority spin.", "A plasma frequency under 0.2 eV may be mostly the k-mesh's noise.", "r²SCAN+U puts europium's filled 4f states too high, so the real crystal may be a semiconductor, with no Fermi surface.", "The remaining notes are on the crystal's structure and ground state.", "Its Eu has a moment of about 6 μB, which marks it as trivalent, or nearly so. The real trivalent ion has no moment in its ground state, since its orbital moment, which is left out here, cancels its spin. r²SCAN+U also puts its one empty majority-spin 4f level at or just above the Fermi level, which closes any real gap or makes it far too narrow.", "The magnetic order is undecided, since the lowest states are too close to rank with confidence.", "In its magnetic order, a distortion strains the crystal by up to 2.5% and shifts atoms by up to 0.06 Å, which is averaged out in the structure that is given.", "r²SCAN puts europium's filled 4f states too high, which often closes a gap, and then makes its magnetic order unreliable. In that functional the crystal's electrons nearly fill whole bands, so the real one may well be a semiconductor."]}, "run_times": {"this_property": ["r²SCAN+U single point with band energies, 7 runs (8 atoms, 768 k-points, spin-polarised): from 24 s (bands at 320 k-points) to 1.9 min (bands at 681 k-points) on 16 vCPUs, summing to 6.6 min.", "BoltzTraP2, band interpolation and Boltzmann transport, 3 runs (8 atoms, 4 bands): from 4 s (290 irreducible k-points) to 16 s (2,041 irreducible k-points) on 4 vCPUs (Intel Xeon), summing to 27 s.", "Together these used 1.8 vCPU-hours."]}}